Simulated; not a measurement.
{"formula": "Pu2I2Cl3", "space_group": "C2/m", "property": "relaxed structure and formation energy", "method": {"name": "r²SCAN+rVV10", "program": "dft", "known_error": "On compounds of Pa to Cm in our tests, with or without rVV10, it missed over 50 measured formation enthalpies by 0.07 to 0.08 eV per atom and 147 volumes by 2.2% on average."}, "notes": ["A learned potential took the relaxation's first steps, and DFT finished it. No distortion of lower symmetry was looked for, except any that an order of spins or orbitals brings, so the crystal may be unstable against one.", "The values with spin–orbit coupling rest on a further run, with no atom moved and the spins started along c. All the others leave it out. With Pa to Cm we haven't tested the coupling's effect on the formation energy against measurement, and it can differ much between functionals and between programs.", "The hull is built from a list of measured and predicted phases of these elements, in the same method. Most of those were relaxed by a learned potential and then loosely by DFT, which in a few left the potential's cell as it was.", "In our tests the cohesive energies of Th to Cm missed by up to 1 eV per atom.", "The density takes Pu's mass number as 244.", "A label such as Cl1 counts that element's sites, in the structure's order.", "The formation energy is relative to distorted δ-Pu (not its usual form, antiferromagnetic in r²SCAN+rVV10, unlike the real metal), solid I₂ and Cl₂ molecules.", "Our list of phases has no other structure of this formula, so none was compared.", "A partly filled 5f shell has several states in r²SCAN, and a calculation can end in one that is up to 0.1 eV per atom above the lowest, with another gap and another ranking of the magnetic orders. In our tests, r²SCAN put plutonium's dihalides, Pu₂Cl₅ and Pu₂Br₅ 50 to 150 meV per atom below mixtures of the metal and the trihalide. That is doubtful, since a study of the phase diagram of Pu and PuCl₃ found no lower chloride (Los Alamos report LADC-5728).", "The moments on plutonium are the spins alone, without the orbital moment, which opposes the spin and is usually as large or larger. The real moments on plutonium, and their order, may be quite different, or they may vanish. With five 5f electrons plutonium's real moment is about 1 μB at most, and with six it is zero, so a larger spin here doesn't mean a larger real moment.", "Plutonium has no stable isotope, so this crystal is radioactive.", "r²SCAN+rVV10 can choose the wrong magnetic order, or give one to a crystal that really has none."], "values": {"formation_energy_eV_per_atom": -2.09, "energy_above_hull_meV_per_atom": 0, "cohesive_energy_eV_per_atom": 4.13, "band_gap_eV": 0.29, "gap_is_direct": true, "least_direct_gap_eV": 0.29, "density_g_per_cm3": 7.2, "volume_Å3_per_atom": 27.93, "magnetic_order": "ferromagnetic", "kind_of_order_is_decided_in_this_method": true, "net_moment_μB_per_formula_unit": 11.0, "formation_energy_with_spin_orbit_eV_per_atom": -2.019, "band_gap_with_spin_orbit_eV": 0.21, "dimensions_of_bonding": 3, "is_polar": false, "nearest_neighbours_Å": {"Pu–Cl": 2.88, "Pu–I": 3.31}, "neighbours": {"Pu": "5 Cl (2 at 2.88, 1 at 2.90 and 2 at 2.98 Å) and 4 I (2 at 3.31, 1 at 3.39 and 1 at 3.42 Å)", "I": "4 Pu (2 at 3.31, 1 at 3.39 and 1 at 3.42 Å)", "Cl1": "4 Pu at 2.98 Å", "Cl2": "3 Pu (2 at 2.88 and 1 at 2.90 Å)"}, "shortest_distances_of_other_pairs_Å": {"Pu–Pu": 3.99}, "lowest_mixture_of_other_formulas": [{"formula": "Pu2Cl5", "space_group": "C2/c", "share_of_atoms": 0.6, "formation_energy_eV_per_atom": -2.505, "structure_is_from": "OQMD"}, {"formula": "Pu2I5", "space_group": "P2_1/m", "share_of_atoms": 0.4, "formation_energy_eV_per_atom": -1.451, "structure_is_by_analogy": true}], "energy_above_that_mixture_meV_per_atom": -6}, "structure": {"cell": {"a": 11.686, "b": 4.434, "c": 8.211, "beta": 113.2}, "sites": [["Pu", "4i", 0.3469, 0, 0.7771], ["I", "4i", 0.3566, 0, 0.1993], ["Cl", "2a", 0, 0, 0], ["Cl", "4i", 0.1367, 0, 0.437]], "relaxed_in": "r²SCAN+rVV10", "before_relaxation": {"source": "a calculated one from the Alexandria database", "space_group": "C2/m", "cell": {"a": 12.247, "b": 4.306, "c": 8.399, "beta": 113.69}, "sites": [["Pu", "4i", 0.3377, 0, 0.7758], ["I", "4i", 0.3539, 0, 0.1984], ["Cl", "2a", 0, 0, 0], ["Cl", "4i", 0.1374, 0, 0.4311]]}}, "notes_on_the_results": {"notes": ["Through its 4 I and 5 Cl, Pu shares faces with 3 Pu, edges with 4 Pu, and corners with 6 Pu.", "The band gap is direct, at the zone-boundary point k = (0.5, 0.5, 0). Both edges of the gap belong to the majority spin. r²SCAN puts the filled 5f levels of plutonium too high and the empty ones too low, so the real gap may be much wider than r²SCAN's, as it was by 1.5 to 2 eV in our tests of three dioxides. Here k is in the reciprocal axes of the conventional cell.", "Spin–orbit coupling changes the gap by at most a third, and on average narrows the direct gaps by under a third of the least one, so the bands are taken not to be inverted by it."]}, "run_times": {"relaxation_and_ground_state": ["The learned potential PET-OMat, first guess at the structure, which DFT may not use (7 atoms): 11 s on 4 vCPUs (AMD EPYC).", "r²SCAN+rVV10 single point, 7 runs (7 atoms, spin-polarised): from 39 s (120 k-points, light settings) to 2.3 min (108 k-points, light settings) on 4 vCPUs (Intel Xeon), summing to 8.5 min.", "r²SCAN+rVV10 single point, 13 runs (spin-polarised): from 21 s to 4.2 min (both of those: 14 atoms, 60 k-points, light settings) on 16 vCPUs (Intel Xeon), summing to 15 min.", "r²SCAN+rVV10 relaxation (7 atoms, 108 k-points, spin-polarised, 7 steps): 2.1 min on 16 vCPUs (Intel Xeon).", "r²SCAN+rVV10 single point, with its SCF unconverged (14 atoms, 64 k-points, spin-polarised, light settings): 3.0 min on 16 vCPUs (Intel Xeon).", "r²SCAN+rVV10 single point with band energies, 2 runs (7 atoms, 240 k-points, spin-polarised): 47 s (bands at 16 k-points) and 85 s (bands at 164 k-points) on 16 vCPUs (Intel Xeon).", "r²SCAN+rVV10 single point with band energies (7 atoms, 72 k-points, bands at 16 k-points, spin-polarised): 2.1 min on 4 vCPUs (Intel Xeon).", "r²SCAN+rVV10+SOC single point with band energies, 2 runs (7 atoms, 72 k-points): 2.3 min (bands at 16 k-points) and 6.3 min (with a search for the band edges over many further k-points) on 16 vCPUs (Intel Xeon).", "Together these used 9.0 vCPU-hours."]}}